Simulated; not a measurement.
{"formula": "K2Rh2NpSe6", "space_group": "C2/m", "property": "refractive index and optical absorption", "method": {"name": "r²SCAN+rVV10 by independent particles, moved to HSE06's gap, without excitons, local fields, phonons or spin–orbit coupling", "program": "dft", "known_error": "We have no test on magnets, and in our tests on 54 other crystals with direct gaps over 1.2 eV, it missed the refractive index measured below the gap by 3% on average."}, "notes": ["In a magnet one shift for all transitions is crude, and those within an ion's own shell, which colour many such crystals, are missing. With Np, spin–orbit coupling could lower the edge by anything from almost nothing to about 1.2 eV, and no value from this spectrum is corrected for that. If p, d or f levels of Np form a band edge, spin–orbit coupling mixes them, which can brighten a weak or forbidden transition, though not one that parity forbids, and can shrink the spread between polarisations. r²SCAN+rVV10 misplaces the f levels of Np, so the transitions from or to them are unreliable.", "Spin–orbit coupling, which is left out, splits a partly filled f shell, and may change the gap and this spectrum markedly.", "The onsets share the error of HSE06's gap. We have no test on such magnets, and in our tests on four magnetic dioxides of actinides HSE06 missed the measured gap by 0.3 eV on average.", "The remaining notes are on the crystal's structure and ground state.", "A partly filled 5f shell has several states in r²SCAN, and a calculation can end in one that is up to 0.1 eV per atom above the lowest, with another gap and another ranking of the magnetic orders.", "The ground state's moments on neptunium are the spins alone, without the orbital moments that spin–orbit coupling brings. The real moments on neptunium, and their order, may be quite different, or they may vanish.", "r²SCAN puts the filled 5f levels of neptunium too high and the empty ones too low, so the real gap may be much wider than r²SCAN's.", "With spin–orbit coupling a gap in r²SCAN+rVV10 is usually too narrow, so it needn't be nearer the real one than the gap without.", "r²SCAN+rVV10 can choose the wrong magnetic order, or give one to a crystal that really has none."], "caution": "The crystal's structure or ground state is in some doubt; see the notes after the results.", "structure": {"cell": {"a": 6.364, "b": 11.247, "c": 8.1, "beta": 103.65}, "sites": [["K", "4g", 0, 0.1554, 0], ["Rh", "4h", 0, 0.3338, 0.5], ["Np", "2c", 0, 0, 0.5], ["Se", "4i", 0.3152, 0, 0.3079], ["Se", "8j", 0.2395, 0.1841, 0.6888]], "relaxed_in": "r²SCAN+rVV10", "starting_structure": "a calculated one from the Alexandria database"}, "values": {"refractive_index_at_long_wavelengths": 2.91, "electronic_permittivity": 8.46, "refractive_index_at_589_nm": 3.72, "refractive_index_at_589_nm_by_polarisation": {"nearly perpendicular to the ab plane": 2.94, "at 3° from a": 3.97, "along b": 4.15}, "birefringence_at_long_wavelengths": 0.475, "birefringence_at_589_nm": 1.217, "abbe_number": null, "onset_of_direct_absorption_at_1_per_μm_eV": 1.87, "onset_above_band_gap_eV": 0.21, "onset_of_direct_absorption_at_10_per_μm_eV": 2.07, "direct_absorption_at_589_nm_per_μm": 12, "efficiency_of_an_ideal_solar_cell_0.5_μm_thick_by_direct_absorption_percent": 22.3}, "ground_state": {"method": "r²SCAN+rVV10", "program": "dft", "energy_above_hull_meV_per_atom": 31, "magnetic_order": "antiferromagnetic"}, "notes_on_the_results": {"notes": ["Every transition is moved up by 0.65 eV, which makes the least direct gap 1.83 eV, as in HSE06. The band gap in HSE06 is 1.65 eV, and without phonons nothing is absorbed between the two.", "The transition across r²SCAN+rVV10's least direct gap is forbidden or nearly so: its Kane energy 2|p|²/m is under 0.01 eV. The first transition at that point whose mean Kane energy is 1 eV or more lies 1.43 eV higher.", "Some polarisation reaches 1 per μm at 1.84 eV, and at 2.06 eV all of them do, a spread of 0.22 eV. The first polarisation lies at 7° from a and the last perpendicular to the ab plane, 86° apart.", "Up to 9 eV, the mean ε₂, smoothed by 0.1 eV, has peaks of 12 at 3.7 eV and 6.4 at 6.2 eV.", "Light of 589 nm lies above the direct gap, so the index there is the real part of a complex one, which we haven't tested and which can change fast with the wavelength. The mean index doesn't rise from 656 nm to 486, where it is 3.57 and 3.44, so it has no Abbe number.", "Sunlight (AM1.5G) offers 23.9 mA/cm² above the band gap of 1.65 eV, of which a film 500 nm thick on a mirror, with no reflection at its front, absorbs 17.9 by direct transitions. With only the radiative loss of a perfect absorber with that gap, a film's efficiency would be 22.3%.", "The remaining notes are on the crystal's structure and ground state.", "The ground state's band edges weren't searched for again with spin–orbit coupling, so its gap with that may be too wide."]}, "run_times": {"this_property": ["HSE06 single point with band energies, 2 runs (22 atoms, 18 k-points, bands at 7 k-points, spin-polarised): 9.0 to 56 min each on 32 vCPUs.", "PBEsol+U single point, 2 runs (22 atoms, 9 k-points, spin-polarised): 52 to 88 s each on 4 vCPUs (Intel Xeon).", "PBEsol+U search for the lowest filling of the orbitals (22 atoms, 9 k-points, spin-polarised, light settings): 10 min on 4 vCPUs (Intel Xeon).", "r²SCAN+rVV10 single point with independent-particle optics, 2 runs (22 atoms, 72 k-points, spin-polarised): 2.2 min (1 k-point for the optics, 77 empty bands) and 63 min (146 empty bands, k·p interpolation between the k-points) on 16 vCPUs (Intel Xeon).", "Together these used 53 vCPU-hours."]}}